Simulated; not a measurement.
{"series": "Core levels of the products of the adsorption of OHx on α-cristobalite SiO₂(101) with 4.9 OCH₃ per nm²", "what_changes": "the number of H", "about": "These values are gathered from the members' own records, and the series may have further members that aren't given here. A pair of members is compared in the methods that have both. The methods disagree on it if two put it in opposite orders, each by more than any stated margin, and it's otherwise too close to tell if one is within that margin. Signs are counted likewise. A percentage is null where the mean size is within the margin. Agreement between methods doesn't show that they're right.", "quantities": [{"quantity": "O 1s binding energy from the clean face's vacuum level, in eV", "methods_and_checks": ["Plane-wave PAW DFT in VASP 6.6.1, as the difference of total energies with and without a core hole, corrected on a surface for the hole's periodic images. Each functional takes the same structure, which r²SCAN+rVV10 in our DFT code relaxed, mostly from a learned potential's proposal. Each element's binding energies are tied to one measured line, so the functionals' agreement on their size shows little, and it's their changes between members that test them. The runs have a frozen core, and on our test molecules r²SCAN's 2p shifts of Al, Si, P and S were on average 6 to 7% larger than all-electron PySCF's, by up to 0.6 eV, and some metals' were off by as large a share or more. A small shift whose initial- and final-state parts nearly cancel can be off by a larger one. A member with unlike atoms of an element gives the sort that its note names. Unless the quantity names an element, that atom can be of another element from one member to the next, as the one that binds comes first. Outside metals each face has its own zero, its vacuum level, so a change of binding energy between faces includes that of their potentials, and spectra wouldn't show it as it stands. Members can differ in their site and coverage, and their own records have the known errors."], "members": [{"member": "O", "note": "1s of O in OH, bonded to H, and to C of the surface; its sort is unchecked against measurements", "r²SCAN": 537.23, "HSE06": 537.23, "PBEsol": 537.25}, {"member": "H2O", "note": "1s of O in OH, bonded to H, and to C of the surface; its sort is unchecked against measurements", "r²SCAN": 537.7, "HSE06": 537.68, "PBEsol": 537.75}], "agreement": {"margin": 0.1, "all methods": {"on_each_member's_sign": {"agree": 2, "disagree": 0}, "on_each_pair's_order": {"agree": 1, "disagree": 0}}, "HSE06 against r²SCAN": {"on_each_member's_sign": {"agree": 2, "disagree": 0}, "on_each_pair's_order": {"agree": 1, "disagree": 0}, "mean_difference": -0.01, "mean_absolute_difference_as_percent_of_the_mean_size": 0.0, "mean_absolute_difference_in_changes_between_members_as_percent_of_their_mean_size": 4.3}, "PBEsol against r²SCAN": {"on_each_member's_sign": {"agree": 2, "disagree": 0}, "on_each_pair's_order": {"agree": 1, "disagree": 0}, "mean_difference": 0.035, "mean_absolute_difference_as_percent_of_the_mean_size": 0.0, "mean_absolute_difference_in_changes_between_members_as_percent_of_their_mean_size": 6.4}}}]}